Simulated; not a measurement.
{"formula": "Hf4GaC2Sb", "space_group": "P-6m2", "property": "orbital make-up of the electronic states", "method": {"name": "r²SCAN, with Löwdin's projections of the states", "program": "our DFT code", "known_error": "In our tests on 61 crystals, our DFT code and VASP agreed within 0.05 eV on a centre and 1 point on a share nine times in ten, but another choice of orbitals often changes a share by 10 to 60% of itself, and typically moves a centre by 0.1 eV, or by 0.3 for an early metal's d and 0.7 for a metal's p."}, "notes": ["Our DFT code projects the states on free atoms' orbitals, made orthogonal by Löwdin's method, and our own script averages over energy, so counts and shares are approximate.", "A shell's centre is the mean energy of the middle 80% of its filled states, over all its element's atoms, and its marks are the means around their 10% and 90% points. Its count includes its share of the bonds, so a formally empty shell has one too.", "Energies are from the Fermi level, and states are counted down to −17 eV. A shell may have gaps between its marks, so its centre is a mean and needn't be a level. Weight in a distant band can pull a mark far out, and the centre too.", "Densities of states are of both spins, and are converged to about 5%, except beside narrow peaks and in dips. Those at the Fermi level are averaged over about 0.1 eV, so beside a steep edge they take in its tail.", "The rest of the states lies in shells that aren't named, such as most elements' outer s, or in no orbital, as between the atoms. Most metals' empty p shells aren't projected on, so their neighbours' counts and shares take in part of that weight.", "These states are calculated without spin–orbit coupling, which would split Hf 5d and Sb 5p."], "values": {"filled_shells": {"Hf 5d": {"electrons_per_atom": 3.0, "centre_eV": null, "lower_mark_eV": null, "upper_mark_eV": -0.6}, "Ga 4s": {"electrons_per_atom": 1.2, "centre_eV": -5.99, "lower_mark_eV": -8.1, "upper_mark_eV": -3.1}, "Ga 4p": {"electrons_per_atom": 2.2, "centre_eV": -2.2, "lower_mark_eV": -6.4, "upper_mark_eV": -0.8}, "C 2p": {"electrons_per_atom": 3.3, "centre_eV": -3.73, "lower_mark_eV": -5.4, "upper_mark_eV": -2.7}, "Sb 5s": {"electrons_per_atom": 1.5, "centre_eV": -10.23, "lower_mark_eV": -12.4, "upper_mark_eV": -5.6}, "Sb 5p": {"electrons_per_atom": 3.4, "centre_eV": -3.94, "lower_mark_eV": null, "upper_mark_eV": -1.2}}, "states_at_the_fermi_level_per_eV_per_atom": 0.34, "mean_states_per_eV_per_atom_in_ranges_from_the_fermi_level": {"−1.5 to 0 eV": 0.4, "−0.3 to 0 eV": 0.38, "0 to 0.3 eV": 0.31, "0 to 1.5 eV": 0.39}, "shares_at_the_fermi_level_percent": {"Hf 5d": 62, "Sb 5p": 21, "Ga 4p": 6, "C 2p": 5, "Sb 5s": 1, "Ga 4s": 1, "the rest": 4}, "states_at_the_fermi_level_per_eV_per_atom_of_its_element": {"Hf 5d": 0.43, "Ga 4s": 0.02, "Ga 4p": 0.17, "C 2p": 0.066, "Sb 5s": 0.024, "Sb 5p": 0.57}}, "structure": {"cell": {"a": 3.336, "c": 13.896}, "sites": [["Hf", "2g", 0, 0, 0.3354], ["Hf", "2h", "1/3", "2/3", 0.1591], ["Ga", "1a", 0, 0, 0], ["C", "2i", "2/3", "1/3", 0.2476], ["Sb", "1d", "1/3", "2/3", 0.5]], "relaxed_in": "r²SCAN", "starting_structure": "a calculated one from the Open Quantum Materials Database"}, "ground_state": {"method": "r²SCAN", "program": "our DFT code", "energy_above_hull_meV_per_atom": 47, "magnetic_order": "none"}, "notes_on_the_results": {"notes": ["Part of Hf 5d lies far down, among the s bands, which pull its lower mark down to −8.7 eV, and can pull its centre too, which comes out at −3.15 eV, so neither is given as a value.", "Part of Sb 5p lies far down, among the s bands, which pull its lower mark down to −7.3 eV, so that isn't given as a value.", "Within 1.5 eV of the Fermi level the density of states, per eV and atom and averaged over about 0.1 eV, is highest (0.88) at the lower end of that range. Within 1.5 eV of the Fermi level it is lowest (0.29) at −0.70 eV."]}, "run_times": {"this_property": ["Our DFT code, r²SCAN single point with density of states (8 atoms, 432 k-points, 2,645-point k-mesh for the density of states): 84 s on 4 vCPUs (AMD EPYC)."]}}